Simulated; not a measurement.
{"material": "amorphous Hf₀.₈Si₀.₂O₁.₂₂N₀.₅₂ on GaN", "family": "amorphous insulators on GaN and silicon carbide", "design": {"channel": "GaN", "host": "Hf", "guest": "Si", "share": 0.2, "nitrogen": 0.3}, "what": "one cell of amorphous Hf₀.₈Si₀.₂O₁.₂₂N₀.₅₂", "formula": "Hf31N20O48Si8", "method": "Quenched from the melt with the learned potential PET-MAD, which also gave the vibrations, and relaxed with its cell in r²SCAN (our DFT code). The gap with vibrations is from one snapshot, so its difference from the gap at rest is noisy. A gap is at Γ. It passes over one filled level for every 20 anions, and up to as many empty ones that are spread over fewer than ten atoms. The optical permittivity is from r²SCAN in VASP.", "check_against_measurements": {"summary": "Barriers for holes were compared with 18 photoemission values from three groups, mostly of simple oxides on GaN. A change of insulator within one group's values was 0.63 eV off, against 1.03 eV for predicting no change, but among the metal oxides alone it was hardly better than predicting no change. Barriers for electrons failed the same check (1.6 eV off, no better than no change), and oxynitrides, the interface's own dipole and the other properties are unchecked.", "properties": {"barrier for holes": {"bar": "missed, with an error in a change of 0.63 eV, where 0.5 was allowed and predicting no change gives 1.03", "least_change_taken_as_resolved": "0.65 eV"}}, "failed": {"barrier for electrons": "an error in a change of 1.63 eV, against a bar of 0.50 and 1.60 for predicting no change"}}, "known_limit": "Against 12 measured cases on GaN and SiC, ten of this method's conduction edges were within about 0.8 eV, as often high as low. MgO's was about 3 eV too low, and that of an oxide of Al and Ti 1.5 eV too high. So a change in the barrier for electrons between insulators was no better than predicting none.", "caveats": ["By our own rule, a cell is partly crystallised if its cations' strongest Bragg peak is over half a perfect crystal's. Glassy ones have 0.15 to 0.4 of it, and some lie between.", "The hybrid's gaps of these glasses can miss those of real films by about 2 eV either way. Silica's is 9.9 eV against a measured 8.9 (Afanas'ev and Stesmans, 2000), and MgO's barriers on GaN are 2.3 eV for holes and 0.1 for electrons, against a measured 1.2 and 2.8 (Supardan and colleagues, 2019)."], "quench_ps": 13.8, "partly_crystallised": false, "density_g_cm3": 8.012, "optical_permittivity_zz": 4.526, "gap_ev": {"r2scan": 3.17, "hse06": 3.99, "dielectric_dependent_pbe0": 4.508, "dielectric_dependent_pbe0_with_vibrations": 4.328}, "cations": {"Hf": {"anions_around": 6.452, "median_bond_angstrom": 2.144}, "Si": {"anions_around": 4.125, "median_bond_angstrom": 1.683}}, "largest_force_left_ev_angstrom": 0.024, "structure_from_learned_potential": {"lattice_angstrom": [[11.27, 0.0, 0.0], [0.0, 11.27, 0.0], [0.0, 0.0, 11.27]], "sites_fractional": [["O", 0.4171, 0.5407, 0.1071], ["O", 0.6149, 0.2882, 0.3333], ["O", 0.7603, 0.7907, 0.0782], ["N", 0.6731, 0.2383, 0.8164], ["N", 0.9324, 0.6528, 0.6244], ["O", 0.9128, 0.8697, 0.5437], ["Hf", 0.6894, 0.5206, 0.8475], ["Hf", 0.2382, 0.38, 0.7643], ["Hf", 0.9653, 0.5498, 0.7851], ["Hf", 0.9843, 0.2038, 0.269], ["Hf", 0.1772, 0.8389, 0.9153], ["Hf", 0.3958, 0.1062, 0.6243], ["Hf", 0.17, 0.764, 0.1887], ["N", 0.1032, 0.474, 0.6767], ["O", 0.3864, 0.4942, 0.7299], ["O", 0.9835, 0.2015, 0.6751], ["Hf", 0.4287, 0.299, 0.3881], ["O", 0.4561, 0.7489, 0.0213], ["O", 0.646, 0.5928, 0.0464], ["Hf", 0.912, 0.7054, 0.0154], ["O", 0.2907, 0.1244, 0.0673], ["O", 0.6152, 0.0665, 0.2416], ["Si", 0.4322, 0.6849, 0.147], ["Hf", 0.6321, 0.7555, 0.9516], ["O", 0.8163, 0.5809, 0.3783], ["O", 0.2315, 0.6638, 0.0159], ["N", 0.6315, 0.2399, 0.0896], ["O", 0.3984, 0.122, 0.3101], ["N", 0.8098, 0.6735, 0.8587], ["Si", 0.1538, 0.5358, 0.0323], ["Si", 0.8036, 0.3076, 0.8667], ["Hf", 0.4359, 0.6026, 0.3888], ["O", 0.2111, 0.4234, 0.1092], ["Hf", 0.9591, 0.3553, 0.5775], ["O", 0.3586, 0.6613, 0.5327], ["N", 0.7571, 0.0765, 0.5033], ["N", 0.1674, 0.9191, 0.2896], ["N", 0.5294, 0.3875, 0.9192], ["Hf", 0.1476, 0.0301, 0.1231], ["O", 0.5352, 0.7101, 0.2421], ["O", 0.0256, 0.7653, 0.8418], ["N", 0.6351, 0.4774, 0.6785], ["Si", 0.6005, 0.8856, 0.7037], ["Hf", 0.7743, 0.7231, 0.4916], ["O", 0.8689, 0.6053, 0.156], ["O", 0.4794, 0.1362, 0.9506], ["O", 0.4918, 0.4481, 0.4836], ["N", 0.3323, 0.459, 0.3318], ["Hf", 0.7156, 0.6693, 0.2278], ["O", 0.0396, 0.8196, 0.068], ["O", 0.0967, 0.595, 0.1646], ["Hf", 0.8945, 0.8113, 0.7231], ["O", 0.0248, 0.5499, 0.9606], ["O", 0.9402, 0.006, 0.3613], ["Hf", 0.0124, 0.1215, 0.8383], ["N", 0.3122, 0.9855, 0.7518], ["O", 0.2903, 0.7357, 0.8004], ["O", 0.9829, 0.222, 0.4549], ["O", 0.0594, 0.6959, 0.3671], ["N", 0.6119, 0.6378, 0.4831], ["N", 0.3654, 0.2418, 0.7488], ["Hf", 0.7639, 0.9955, 0.3404], ["N", 0.5477, 0.6437, 0.8293], ["N", 0.541, 0.229, 0.5612], ["O", 0.6329, 0.5025, 0.2628], ["O", 0.9687, 0.3709, 0.2277], ["O", 0.7196, 0.8164, 0.6506], ["Hf", 0.5844, 0.4263, 0.0925], ["Hf", 0.5136, 0.6081, 0.6448], ["Hf", 0.451, 0.1473, 0.1416], ["Hf", 0.6721, 0.4567, 0.4405], ["N", 0.43, 0.3207, 0.1745], ["O", 0.9919, 0.1011, 0.1234], ["Hf", 0.9768, 0.5315, 0.2857], ["Si", 0.6722, 0.2018, 0.2298], ["O", 0.7617, 0.4036, 0.9719], ["Hf", 0.2456, 0.0654, 0.3924], ["O", 0.8023, 0.3724, 0.5144], ["Hf", 0.2961, 0.1182, 0.8793], ["O", 0.4922, 0.7981, 0.6607], ["N", 0.5641, 0.0194, 0.6519], ["O", 0.2559, 0.8771, 0.0736], ["Hf", 0.5318, 0.3367, 0.721], ["Si", 0.331, 0.4311, 0.1863], ["O", 0.3269, 0.6973, 0.2463], ["Hf", 0.0567, 0.8687, 0.4273], ["O", 0.8908, 0.2087, 0.9212], ["N", 0.7518, 0.8152, 0.3409], ["O", 0.0322, 0.4732, 0.4499], ["O", 0.1555, 0.239, 0.8456], ["O", 0.6265, 0.8933, 0.8447], ["O", 0.305, 0.2094, 0.4954], ["O", 0.3482, 0.9628, 0.5099], ["Hf", 0.9399, 0.0702, 0.5542], ["O", 0.9325, 0.9894, 0.7365], ["O", 0.8058, 0.1707, 0.2626], ["O", 0.2368, 0.4828, 0.9064], ["Hf", 0.0902, 0.6111, 0.5486], ["Hf", 0.3145, 0.8397, 0.6374], ["Hf", 0.3762, 0.6082, 0.8908], ["N", 0.133, 0.0142, 0.9249], ["N", 0.8649, 0.408, 0.7677], ["O", 0.154, 0.7839, 0.5677], ["Si", 0.6383, 0.1186, 0.5753], ["O", 0.1123, 0.0192, 0.516], ["O", 0.1593, 0.1594, 0.2681], ["Si", 0.5838, 0.2395, 0.9402]]}, "structure_after_r2scan": {"lattice_angstrom": [[11.577, -0.229, 0.162], [-0.229, 11.238, -0.024], [0.162, -0.024, 10.849]], "sites_fractional": [["O", 0.4102, 0.5449, 0.0964], ["O", 0.6154, 0.2841, 0.297], ["O", 0.759, 0.7865, 0.0879], ["N", 0.6756, 0.2252, 0.7833], ["N", 0.9382, 0.6611, 0.6283], ["O", 0.9162, 0.8792, 0.5551], ["Hf", 0.6902, 0.5216, 0.8465], ["Hf", 0.2296, 0.3791, 0.7571], ["Hf", 0.9642, 0.553, 0.7906], ["Hf", 0.9808, 0.1995, 0.2639], ["Hf", 0.1941, 0.8472, 0.89], ["Hf", 0.4122, 0.1036, 0.6166], ["Hf", 0.1709, 0.76, 0.1882], ["N", 0.0986, 0.4791, 0.6787], ["O", 0.388, 0.4948, 0.7278], ["O", 0.9814, 0.2104, 0.6937], ["Hf", 0.4384, 0.2989, 0.3784], ["O", 0.4535, 0.7555, 0.0191], ["O", 0.6427, 0.5794, 0.0456], ["Hf", 0.9118, 0.7151, 0.029], ["O", 0.284, 0.1202, 0.0605], ["O", 0.6244, 0.0454, 0.2593], ["Si", 0.4279, 0.6875, 0.1469], ["Hf", 0.6305, 0.7532, 0.9627], ["O", 0.8106, 0.5767, 0.3876], ["O", 0.2281, 0.6634, 0.015], ["N", 0.623, 0.2098, 0.0708], ["O", 0.399, 0.12, 0.2978], ["N", 0.8144, 0.6747, 0.865], ["Si", 0.1511, 0.5329, 0.0331], ["Si", 0.7977, 0.3039, 0.8553], ["Hf", 0.4497, 0.593, 0.3814], ["O", 0.2074, 0.4236, 0.1143], ["Hf", 0.9561, 0.3563, 0.5789], ["O", 0.3738, 0.6653, 0.5291], ["N", 0.7689, 0.0905, 0.5368], ["N", 0.1745, 0.9197, 0.2902], ["N", 0.5378, 0.3721, 0.9057], ["Hf", 0.1393, 0.0208, 0.1169], ["O", 0.535, 0.7114, 0.2365], ["O", 0.0298, 0.7699, 0.8538], ["N", 0.6402, 0.4861, 0.6663], ["Si", 0.6056, 0.8932, 0.7129], ["Hf", 0.7799, 0.7252, 0.5037], ["O", 0.8583, 0.6014, 0.1601], ["O", 0.469, 0.1292, 0.925], ["O", 0.4879, 0.4439, 0.494], ["N", 0.3424, 0.4512, 0.3285], ["Hf", 0.7103, 0.668, 0.2432], ["O", 0.0285, 0.8297, 0.1031], ["O", 0.0915, 0.5912, 0.1684], ["Hf", 0.8979, 0.8165, 0.7376], ["O", 0.0263, 0.5441, 0.9631], ["O", 0.9402, 0.0129, 0.3582], ["Hf", 0.0068, 0.1291, 0.8731], ["N", 0.3107, 0.9724, 0.7527], ["O", 0.2984, 0.7265, 0.7862], ["O", 0.99, 0.2242, 0.4569], ["O", 0.0494, 0.7007, 0.3664], ["N", 0.6169, 0.644, 0.4794], ["N", 0.3543, 0.2433, 0.7355], ["Hf", 0.7643, 0.0013, 0.3653], ["N", 0.551, 0.6404, 0.8337], ["N", 0.5544, 0.2334, 0.5638], ["O", 0.6101, 0.5047, 0.2763], ["O", 0.9603, 0.3664, 0.226], ["O", 0.7225, 0.8213, 0.6617], ["Hf", 0.5939, 0.408, 0.0997], ["Hf", 0.5169, 0.6212, 0.6431], ["Hf", 0.4402, 0.147, 0.124], ["Hf", 0.6725, 0.4559, 0.4687], ["N", 0.4273, 0.321, 0.1545], ["O", 0.0032, 0.1195, 0.0877], ["Hf", 0.9647, 0.5274, 0.2865], ["Si", 0.6731, 0.1766, 0.2138], ["O", 0.7486, 0.3929, 0.9685], ["Hf", 0.2442, 0.0706, 0.3896], ["O", 0.8057, 0.3656, 0.5085], ["Hf", 0.2866, 0.1191, 0.8685], ["O", 0.5001, 0.8056, 0.6628], ["N", 0.5689, 0.0261, 0.6642], ["O", 0.2503, 0.8765, 0.0609], ["Hf", 0.5117, 0.3535, 0.7104], ["Si", 0.3318, 0.4296, 0.1768], ["O", 0.3258, 0.698, 0.2507], ["Hf", 0.0528, 0.8756, 0.4255], ["O", 0.8643, 0.2055, 0.925], ["N", 0.7615, 0.8181, 0.352], ["O", 0.0301, 0.4756, 0.4476], ["O", 0.1507, 0.2447, 0.8548], ["O", 0.6299, 0.8948, 0.8598], ["O", 0.3192, 0.2118, 0.4898], ["O", 0.3547, 0.9685, 0.5013], ["Hf", 0.9453, 0.0758, 0.5736], ["O", 0.9345, 0.9941, 0.761], ["O", 0.8065, 0.1607, 0.2488], ["O", 0.2364, 0.4812, 0.9046], ["Hf", 0.0885, 0.618, 0.5452], ["Hf", 0.3252, 0.8332, 0.6205], ["Hf", 0.3746, 0.6092, 0.8913], ["N", 0.1322, 0.0108, 0.9165], ["N", 0.8589, 0.413, 0.7628], ["O", 0.1633, 0.7873, 0.5576], ["Si", 0.6581, 0.1445, 0.6277], ["O", 0.1137, 0.0243, 0.5183], ["O", 0.1501, 0.1537, 0.2646], ["Si", 0.5817, 0.2238, 0.9165]]}, "run_times": ["r²SCAN and HSE06 on the channel's crystal in our DFT code (4 atoms): 11 s on 16 vCPUs (Intel Xeon).", "melt, quench and vibrations of the glass with PET-MAD, 6 runs (107 atoms): 1,680 to 2,233 s each on 4 vCPUs (AMD EPYC).", "r²SCAN relaxation of the glass in our DFT code, 6 runs (107 atoms): 261 to 727 s each on 16 vCPUs (AMD EPYC, Intel Xeon).", "levels of the glass in our DFT code, once with HSE06 and twice with dielectric-dependent PBE0, 6 runs (107 atoms): 474 to 997 s each on 16 vCPUs (AMD EPYC, Intel Xeon).", "melt and quench of the insulator on the channel with PET-MAD, 10 runs (288 atoms): 1,169 to 2,552 s each on 16 vCPUs (AMD EPYC).", "r²SCAN relaxation of the stack in our DFT code, 10 runs (378 atoms): 394 to 1,116 s each on 16 vCPUs (AMD EPYC, Intel Xeon)."]}